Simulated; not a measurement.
{"formula": "WNi12Al3", "space_group": "P4/mmm", "property": "relaxed structure and formation energy", "method": {"name": "r²SCAN", "program": "dft", "known_error": "On magnetic metals in our tests, it missed measured formation enthalpies by 0.08 eV per atom and volumes by 2% on average. Its competing phases and elements may have used any of our builds. Put on one zero, their energies agreed within 0.13 meV per atom in nine of ten, but about one magnetic run in fifty ended in another state."}, "notes": ["A learned potential took the relaxation's first steps, and DFT finished it. No distortion of lower symmetry was looked for, except any that an order of spins or orbitals brings, so the crystal may be unstable against one.", "The values with spin–orbit coupling rest on a further run, with no atom moved and the spins started along c. All the others leave it out.", "The hull is built from a list of measured and predicted phases of these elements, in the same method. Most of those were relaxed by a learned potential and then loosely by DFT, which in a few left the potential's cell as it was.", "In our tests the cohesive energies of 22 transition metals missed by 0.4 eV per atom on average, and a compound carries its elements' errors in proportion.", "The states at the Fermi level are averaged over about 0.1 eV.", "A label such as Ni1 counts that element's sites, in the structure's order.", "The formation energy is relative to bcc W, ferromagnetic fcc Ni and fcc Al.", "Our list of phases has no other structure of this formula, so none was compared."], "caution": "Some of these results are doubtful; see the notes after them.", "structure": {"cell": {"a": 3.552, "c": 14.101}, "sites": [["W", "1a", 0, 0, 0], ["Ni", "1c", 0.5, 0.5, 0], ["Ni", "1d", 0.5, 0.5, 0.5], ["Ni", "2h", 0.5, 0.5, 0.2509], ["Ni", "4i", 0, 0.5, 0.1254], ["Ni", "4i", 0, 0.5, 0.3769], ["Al", "1b", 0, 0, 0.5], ["Al", "2g", 0, 0, 0.2564]], "relaxed_in": "r²SCAN", "before_relaxation": {"source": "a calculated one from the Alexandria database", "space_group": "P4/mmm", "cell": {"a": 3.594, "c": 14.235}, "sites": [["W", "1a", 0, 0, 0], ["Ni", "1c", 0.5, 0.5, 0], ["Ni", "1d", 0.5, 0.5, 0.5], ["Ni", "2h", 0.5, 0.5, 0.2507], ["Ni", "4i", 0, 0.5, 0.1254], ["Ni", "4i", 0, 0.5, 0.3765], ["Al", "1b", 0, 0, 0.5], ["Al", "2g", 0, 0, 0.2567]]}}, "values": {"formation_energy_eV_per_atom": -0.341, "energy_above_hull_meV_per_atom": 1, "cohesive_energy_eV_per_atom": 5.0, "band_gap_eV": 0.0, "states_at_fermi_level_per_eV_per_atom": 0.35, "unenhanced_sommerfeld_coefficient_mJ_per_K2_per_mol_of_atoms": 0.83, "density_g_per_cm3": 9.05, "volume_Å3_per_atom": 11.12, "magnetic_order": "ferromagnetic", "kind_of_order_is_decided_in_this_method": false, "net_moment_μB_per_formula_unit": 1.1, "formation_energy_with_spin_orbit_eV_per_atom": -0.34, "band_gap_with_spin_orbit_eV": 0.0, "states_at_fermi_level_with_spin_orbit_per_eV_per_atom": 0.36, "dimensions_of_bonding": 3, "is_polar": false, "nearest_neighbours_Å": {"Ni–Al": 2.46, "Ni–Ni": 2.48, "W–Ni": 2.51}, "neighbours": {"W": "12 Ni at 2.51 Å [cuboctahedron]", "Ni1": "8 Ni at 2.51 Å and 4 W at 2.51 Å [cuboctahedron]", "Ni2": "8 Ni at 2.48 Å and 4 Al at 2.51 Å [cuboctahedron]", "Ni3": "8 Ni at 2.51 Å and 4 Al at 2.51 Å [cuboctahedron]", "Ni4": "2 W at 2.51 Å, 8 Ni at 2.51 Å and 2 Al at 2.56 Å [cuboctahedron]", "Ni5": "4 Al (2 at 2.46 and 2 at 2.48 Å) and 8 Ni (2 at 2.48 and 6 at 2.51 Å) [cuboctahedron]", "Al1 and Al2": "12 Ni at 2.46 to 2.56 Å [cuboctahedron]"}, "shortest_distances_of_other_pairs_Å": {"Al–Al": 3.43, "W–W": 3.55, "W–Al": 3.62}, "lowest_mixture_of_other_formulas": [{"formula": "WNi9Al2", "space_group": "P4/mmm", "share_of_atoms": 0.75, "formation_energy_eV_per_atom": -0.315, "structure_is_from": "Alexandria"}, {"formula": "Ni3Al", "space_group": "Pm-3m", "share_of_atoms": 0.25, "formation_energy_eV_per_atom": -0.424, "structure_is_from": "the Materials Project"}], "energy_above_that_mixture_meV_per_atom": 1}, "notes_on_the_results": {"notes": ["The relaxed crystal is itself among the listed phases, one from Alexandria.", "The magnetic order is undecided, since the lowest states are too close to rank with confidence. DFT often gives a metal weak moments that the real one lacks, so this one's may not be real."]}, "run_times": {"relaxation_and_ground_state": ["The learned potential PET-OMat, first guess at the structure, which DFT may not use (16 atoms): 11 s on 4 vCPUs (AMD EPYC).", "r²SCAN single point, 8 runs (16 atoms): from 12 s (196 k-points, light settings) to 32 s (196 k-points, spin-polarised, light settings) on 4 vCPUs (AMD EPYC), summing to 3.1 min.", "r²SCAN single point, 10 runs (spin-polarised): from 10 s (16 atoms, 196 k-points, light settings) to 94 s (32 atoms, 676 k-points) on 16 vCPUs (AMD EPYC), summing to 6.0 min.", "r²SCAN relaxation (16 atoms, 256 k-points, spin-polarised, 4 steps): 22 s on 16 vCPUs (AMD EPYC).", "r²SCAN single point, 4 runs (32 atoms, spin-polarised, light settings): from 95 s (128 k-points) to 3.7 min (100 k-points) on 16 vCPUs (AMD EPYC), summing to 10 min.", "r²SCAN single point with band energies (16 atoms, 1,352 k-points, bands at 141 k-points, spin-polarised): 35 s on 16 vCPUs (AMD EPYC).", "r²SCAN single point with density of states (16 atoms, 98 k-points, 784-point k-mesh for the density of states, spin-polarised): 18 s on 16 vCPUs (AMD EPYC).", "r²SCAN+SOC single point with density of states (16 atoms, 98 k-points, 784-point k-mesh for the density of states): 54 s on 16 vCPUs (AMD EPYC).", "Together these used 5.1 vCPU-hours."]}}